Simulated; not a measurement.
{"formula": "LaIr2GaSn", "space_group": "P4/nmm", "property": "optical response and colour of a metal", "method": {"name": "r²SCAN", "program": "dft", "known_error": "In our tests on 21 metals, its reflectance near 633 nm missed the measured one by 4 percentage points in the median, but by 19 to 28 in copper, TiN and AuAl₂, and in an earlier test by 38 in VN."}, "notes": ["The spectrum is that of independent particles, without local fields or spin–orbit coupling. The free electrons' damping isn't calculated, but taken as 0.1 eV. The transitions between bands are smeared by 0.1 eV, and their lifetimes, which would smooth peaks and dips, are left out.", "A reflectance is a flat surface's at normal incidence, and the colour is that of its mirror reflection in daylight. They and ε are means over polarisations. The film is free-standing and has that mean ε, and the sunlight is AM1.5G. The sphere is far smaller than the wavelength, and a value for a range is a mean over photon energy.", "r²SCAN misplaces the f levels of La, so the transitions from or to them are unreliable.", "The lowest plasmon is taken as the first energy at which ε₁ rises through zero with an ε₂ under 2, or under 5 if that zero is sharp. The strongest peak of energy loss can lie far higher. Over 8 eV ε₁ often grazes zero, so the plasmon can be many eV wide, and another zero could have counted. Its energy hasn't been tested against measurement."], "values": {"unscreened_plasma_energy_of_free_electrons_eV": 3.71, "least_unscreened_plasma_energy_over_polarisations_eV": 3.09, "polarisation_of_plasmon_and_onset": "across c", "lowest_plasmon_eV": 14.03, "interband_onset_eV": null, "reflectance_percent": {"450 nm": 51, "550 nm": 51, "633 nm": 52, "650 nm": 52}, "permittivity_at_633_nm": {"ε1": 2.1, "ε2": 20}, "interband_ε2": {"0.5 eV": 46, "0.75 eV": 27, "1 eV": 18, "1.25 eV": 27, "1.5 eV": 24, "2 eV": 20, "3 eV": 13, "5 eV": 8.0}, "colour_CIELAB": {"L*": 77, "a*": -1, "b*": 1, "C*": 1}, "sunlight_absorbed_by_an_opaque_piece_percent": 45, "daylight_through_a_10_nm_film_percent": 24, "width_of_hyperbolic_range_eV": 0.0, "absorption_of_a_small_sphere_in_water_um2_per_um3": {"400 to 700 nm": 16, "700 to 1350 nm": 5.6}, "mean_interband_ε2_from_800_to_2500_nm": 26}, "structure": {"origin_choice": 2, "cell": {"a": 4.377, "c": 10.701}, "sites": [["La", "2c", 0.25, 0.25, 0.2597], ["Ir", "2a", 0.75, 0.25, 0], ["Ir", "2c", 0.25, 0.25, 0.6187], ["Ga", "2b", 0.75, 0.25, 0.5], ["Sn", "2c", 0.25, 0.25, 0.8647]], "relaxed_in": "r²SCAN", "starting_structure": "a guess, made by putting other elements into a known structure and scaling its cell"}, "ground_state": {"method": "r²SCAN", "program": "dft", "energy_above_hull_meV_per_atom": 44, "magnetic_order": "none"}, "notes_on_the_results": {"notes": ["The free electrons' plasma energy is 3.71 eV (4.0 across c and 3.1 along c). The plasmon is given for light polarised across c, where the crystal conducts best. That polarisation's ε₁ first rises through zero at 0.89 eV, but with an ε₂ of 14 that is too damped to count as a plasmon. The lowest zero that is sharp, or has little loss, is the plasmon at 14.03 eV.", "Up to 8 eV, the mean ε₂ of the transitions between bands has local peaks of 26 at 1.3 eV and 7.3 at 7.3 eV. For light polarised across c, the ε₂ of the transitions between bands is already over 1 at 0.3 eV, the lowest energy that is looked at, so no onset is given. A clear window, in which it stays under 1 just above the plasmon, is looked for only where the plasmon lies under 5 eV.", "At 633 nm, depending on the polarisation, it reflects 54% across c and 47% along c, a contrast of 7 points.", "The absorption of a small sphere of it in water has no strong, clear peak between 0.5 and 5 eV, but rises to 51 μm² per μm³ by 5 eV. The sphere's plasmon needs ε₁ near −3.5 and a small ε₂.", "From 3.21 eV to 3.92 eV, ε₁ is negative for one polarisation and positive for another, and that is the widest of several such stretches. But to count as hyperbolic it has to be larger in size than ε₂ in both, and no such range is 0.05 eV wide. Within that stretch it comes nearest at 3.37 eV, where ε is −1.7 + 8.9i across c and 1.7 + 8.7i along c."]}, "run_times": {"this_property": ["r²SCAN single point with independent-particle optics (10 atoms, 294 k-points, 147-point k-mesh for the optics, 179 bands, k·p interpolation between the k-points): 2.0 min on 4 vCPUs (AMD EPYC)."]}}